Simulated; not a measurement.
{"pair": "H–Hg", "atomic_numbers": [1, 80], "series": ["Short-range repulsion between H and another atom", "Short-range repulsion between Hg and another atom"], "about": "The energy of two neutral atoms as they're pushed together, over that of the separate atoms in the same method. It sets how an ion scatters and slows in plasma etching, sputtering and implantation. Each value is that of the lowest electronic state found with the nuclei at rest. A real collision can be too fast to stay in that state, and can eject electrons, and in a solid the neighbours change the last few eV.", "method": "All-electron calculations in PySCF, spin-unrestricted, with scalar relativity (spin-free X2C), Gaussian nuclei, density fitting and no spin–orbit coupling. The basis is Dyall's uncontracted all-electron triple-zeta one, to which we added even-tempered diffuse functions, and d and f functions in its gaps. It has no counterpoise correction. Of the functionals, r²SCAN is the main one, and only ωB97M-V has a term for dispersion.", "search": "At each distance r²SCAN searched the spins and the numbers of filled σ, π, δ and φ orbitals, in the like double-zeta basis, with real orbitals and the symmetry C2v. It moved one electron at a time, tried the neighbouring distances' configurations and orbitals, and tried opposite spins on the two atoms. The other methods ranked up to twelve of its configurations within 2 eV of its lowest, in that basis. Its own lowest few and each of theirs were then run in the triple-zeta basis, where each method gives its lowest. They all start from r²SCAN's orbitals, so they can miss a state that it puts higher or lacks, as where Hartree–Fock would part the two spins further, or slide into another of the same symmetry. No solution's stability was tested, so one may be a saddle point, and too high. For each free atom, up to eight within 2 eV were run in every method. A d-block atom was also run from every high-spin filling of its s and d orbitals, and of their hybrids. Under about 100 eV, Hartree–Fock then made a like search of its own for the pair, and gives the lower of its two results. MP2 and CCSD(T) weren't run on that search's states.", "correlated_methods": "CCSD(T) is unrestricted MP2 in the triple-zeta basis, plus the difference between CCSD(T) and MP2 in the double-zeta one, without its highest empty orbitals. For the pair it's the lowest over the configurations that are lowest in r²SCAN, ωB97M-V or MP2. A run with an amplitude over 0.6 has broken down, and isn't counted, for the pair or for an atom. CCSD(T) also needs the same Hartree–Fock determinant in both bases. So under 100 eV it isn't given where a jump in the difference between their MP2 correlation energies suggests otherwise, as at about 0.2% of points. MP2 and CCSD(T) correlate the outer 35 of the 81 electrons, and are given only at distances where a gap still lies between those and the rest. In MP2 tests of four heavy pairs that freeze shallow shells, that raised the repulsion by up to 4% at 20 to 110 eV, and by up to 16% at a few eV.", "formulas": "ZBL, Kr–C and Molière aren't calculations of this pair. They're the general screened Coulomb formulas that simulators of sputtering and implantation use, with the last two on Firsov's screening length, as in SDTrimSP's manual (Mutzke et al., report IPP 2019-02).", "numerical_checks": "A sample of 89 pairs was searched again, about twice as widely. Atoms with open d shells are the hardest to search, and there is one such atom in 39 of those pairs, and two in 14. Of the sample's 1845 distances, the second search was over 0.05 eV lower at 5 (at worst by 0.08 eV, for Mg–La at 2.2 Å, or 4% of its energy of 2.11 eV), and the first at 4 (at worst by 0.12 eV, for Br–Zr at 2 Å, or 7.1% of its energy of -1.67 eV). At 24 test geometries of 12 pairs, a much finer grid, exact integrals on the same density, and dropping fewer nearly dependent functions each moved r²SCAN's repulsion by at most 0.004 eV, and at most 0.7%.", "lab_check": "This sort of pair hasn't been checked against measurements, which we have only for pairs of noble gases. Pairs of noble gases missed our check against 26 curves of 14 pairs, which were fitted to the scattering of fast beams between 1954 and 1974, and mostly come from one review (Leonas, Sov. Phys. Usp. 15, 266 (1973)). At the middles of those curves, from 0.4 to 78 eV, r²SCAN's closest approach is off by a mean 5.4% (the mark was 5%, the signed mean is +3.7% and the worst 13%), CCSD(T)'s by 5.4% and the ZBL formula's by 9.7%. In its changes between pairs, of a mean 0.61 Å, r²SCAN is off by 21% (the mark was a third), with the right sign in 219 of the 222 over 0.1 Å.", "free_atoms_in_r²SCAN": {"H": {"spin": 1, "highest_filled_level_eV": -8.03}, "Hg": {"spin": 0, "highest_filled_level_eV": -7.01}}, "energies_eV": [{"distance_Å": 0.07, "r²SCAN": 8614.1, "LDA": 8614.0, "PBE0": 8613.6, "ωB97M-V": 8613.5, "Hartree–Fock": 8613.2, "MP2": 8613.2, "CCSD(T)": 8613.1, "ZBL": 9552.5, "Kr–C": 9081.2, "Molière": 8657.9}, {"distance_Å": 0.1, "r²SCAN": 4900.3, "LDA": 4900.0, "PBE0": 4899.8, "ωB97M-V": 4899.7, "Hartree–Fock": 4899.4, "MP2": 4899.5, "CCSD(T)": 4899.4, "ZBL": 5547.8, "Kr–C": 5164.6, "Molière": 4939.8}, {"distance_Å": 0.125, "r²SCAN": 3344.5, "LDA": 3344.1, "PBE0": 3344.0, "ωB97M-V": 3343.9, "Hartree–Fock": 3343.6, "MP2": 3343.7, "CCSD(T)": 3343.6, "ZBL": 3843.7, "Kr–C": 3529.0, "Molière": 3381.4}, {"distance_Å": 0.15, "r²SCAN": 2384.2, "LDA": 2384.0, "PBE0": 2383.9, "ωB97M-V": 2383.7, "Hartree–Fock": 2383.3, "MP2": 2383.3, "CCSD(T)": 2383.2, "ZBL": 2795.7, "Kr–C": 2539.6, "Molière": 2438.7}, {"distance_Å": 0.2, "r²SCAN": 1324.5, "LDA": 1324.8, "PBE0": 1324.4, "ωB97M-V": 1324.2, "Hartree–Fock": 1323.6, "MP2": 1323.6, "CCSD(T)": 1323.5, "ZBL": 1624.7, "Kr–C": 1455.5, "Molière": 1411.5}, {"distance_Å": 0.25, "r²SCAN": 813.7, "LDA": 813.8, "PBE0": 813.7, "ωB97M-V": 813.5, "Hartree–Fock": 813.2, "MP2": 812.9, "CCSD(T)": 812.8, "ZBL": 1024.4, "Kr–C": 910.3, "Molière": 900.4}, {"distance_Å": 0.3, "r²SCAN": 538.4, "LDA": 538.3, "PBE0": 538.5, "ωB97M-V": 538.3, "Hartree–Fock": 538.4, "MP2": 537.8, "CCSD(T)": 537.9, "ZBL": 682.1, "Kr–C": 602.4, "Molière": 613.3}, {"distance_Å": 0.35, "r²SCAN": 372.6, "LDA": 372.4, "PBE0": 372.7, "ωB97M-V": 372.6, "Hartree–Fock": 372.9, "MP2": 372.2, "CCSD(T)": 372.2, "ZBL": 472.7, "Kr–C": 414.8, "Molière": 437.3}, {"distance_Å": 0.4, "r²SCAN": 264.4, "LDA": 264.2, "PBE0": 264.6, "ωB97M-V": 264.4, "Hartree–Fock": 264.9, "MP2": 264.1, "CCSD(T)": 264.2, "ZBL": 338.1, "Kr–C": 294.4, "Molière": 322.2}, {"distance_Å": 0.45, "r²SCAN": 190.9, "LDA": 190.8, "PBE0": 191.1, "ωB97M-V": 190.9, "Hartree–Fock": 191.4, "MP2": 190.7, "CCSD(T)": 190.7, "ZBL": 247.9, "Kr–C": 214.1, "Molière": 243.2}, {"distance_Å": 0.5, "r²SCAN": 139.9, "LDA": 139.7, "PBE0": 140.0, "ωB97M-V": 139.8, "Hartree–Fock": 140.3, "MP2": 139.7, "CCSD(T)": 139.7, "ZBL": 185.7, "Kr–C": 158.7, "Molière": 186.9}, {"distance_Å": 0.6, "r²SCAN": 77.89, "LDA": 77.75, "PBE0": 78.01, "ωB97M-V": 77.89, "Hartree–Fock": 78.3, "MP2": 77.78, "CCSD(T)": 77.78, "ZBL": 109.4, "Kr–C": 91.62, "Molière": 114.6}, {"distance_Å": 0.7, "r²SCAN": 45.1, "LDA": 44.9, "PBE0": 45.22, "ωB97M-V": 45.12, "Hartree–Fock": 45.6, "MP2": 45.06, "CCSD(T)": 45.06, "ZBL": 67.91, "Kr–C": 55.61, "Molière": 72.71}, {"distance_Å": 0.8, "r²SCAN": 26.7, "LDA": 26.46, "PBE0": 26.84, "ωB97M-V": 26.76, "Hartree–Fock": 27.32, "MP2": 26.73, "CCSD(T)": 26.73, "ZBL": 43.78, "Kr–C": 35.08, "Molière": 47.23}, {"distance_Å": 0.9, "r²SCAN": 15.87, "LDA": 15.62, "PBE0": 16.03, "ωB97M-V": 15.96, "Hartree–Fock": 16.57, "MP2": 15.96, "CCSD(T)": 15.96, "ZBL": 29.06, "Kr–C": 22.8, "Molière": 31.2}, {"distance_Å": 1.0, "r²SCAN": 9.279, "LDA": 9.039, "PBE0": 9.458, "ωB97M-V": 9.385, "Hartree–Fock": 9.999, "MP2": 9.442, "CCSD(T)": 9.413, "ZBL": 19.76, "Kr–C": 15.17, "Molière": 20.87}, {"distance_Å": 1.1, "r²SCAN": 5.198, "LDA": 4.977, "PBE0": 5.387, "ωB97M-V": 5.306, "Hartree–Fock": 5.897, "MP2": 5.437, "CCSD(T)": 5.37, "ZBL": 13.69, "Kr–C": 10.27, "Molière": 14.11}, {"distance_Å": 1.2, "r²SCAN": 2.671, "LDA": 2.469, "PBE0": 2.86, "ωB97M-V": 2.772, "Hartree–Fock": 3.322, "MP2": 2.981, "CCSD(T)": 2.87, "ZBL": 9.65, "Kr–C": 7.052, "Molière": 9.619}, {"distance_Å": 1.3, "r²SCAN": 1.127, "LDA": 0.942, "PBE0": 1.311, "ωB97M-V": 1.22, "Hartree–Fock": 1.721, "MP2": 1.503, "CCSD(T)": 1.344, "ZBL": 6.902, "Kr–C": 4.897, "Molière": 6.603}, {"distance_Å": 1.4, "r²SCAN": 0.211, "LDA": 0.04, "PBE0": 0.389, "ωB97M-V": 0.299, "Hartree–Fock": 0.752, "MP2": 0.647, "CCSD(T)": 0.443, "ZBL": 5.002, "Kr–C": 3.431, "Molière": 4.56}, {"distance_Å": 1.5, "r²SCAN": -0.302, "LDA": -0.462, "PBE0": -0.129, "ωB97M-V": -0.215, "Hartree–Fock": 0.197, "MP2": 0.187, "CCSD(T)": -0.058, "ZBL": 3.669, "Kr–C": 2.422, "Molière": 3.165}, {"distance_Å": 1.6, "r²SCAN": -0.56, "LDA": -0.712, "PBE0": -0.391, "ωB97M-V": -0.467, "Hartree–Fock": -0.09, "MP2": -0.025, "CCSD(T)": -0.306, "ZBL": 2.722, "Kr–C": 1.719, "Molière": 2.207}], "closest_approach": {"about": "The turning point of a head-on collision with that energy in the centre-of-mass frame, by interpolating each method's energies.", "values": [{"energy_eV": 1, "distance_Å": {"r²SCAN": 1.311, "LDA": 1.295, "PBE0": 1.328, "ωB97M-V": 1.319, "Hartree–Fock": 1.369, "MP2": 1.352, "CCSD(T)": 1.332, "ZBL": 1.963, "Kr–C": 1.761, "Molière": 1.823}, "formulas'_errors_in_%_of_r²SCAN's_distance": {"ZBL": 49.7, "Kr–C": 34.3, "Molière": 39.1}, "of_the_methods_but_Hartree–Fock": {"spread_in_%_of_r²SCAN's_distance": 4.3, "against_ZBL": "all stop the atoms closer together"}}, {"energy_eV": 3, "distance_Å": {"r²SCAN": 1.184, "LDA": 1.174, "PBE0": 1.193, "ωB97M-V": 1.189, "Hartree–Fock": 1.217, "MP2": 1.199, "CCSD(T)": 1.193, "ZBL": 1.567, "Kr–C": 1.438, "Molière": 1.515}, "formulas'_errors_in_%_of_r²SCAN's_distance": {"ZBL": 32.4, "Kr–C": 21.5, "Molière": 28.0}, "of_the_methods_but_Hartree–Fock": {"spread_in_%_of_r²SCAN's_distance": 2.1, "against_ZBL": "all stop the atoms closer together"}}, {"energy_eV": 10, "distance_Å": {"r²SCAN": 0.986, "LDA": 0.982, "PBE0": 0.99, "ωB97M-V": 0.988, "Hartree–Fock": 1.0, "MP2": 0.989, "CCSD(T)": 0.989, "ZBL": 1.19, "Kr–C": 1.107, "Molière": 1.19}, "formulas'_errors_in_%_of_r²SCAN's_distance": {"ZBL": 20.6, "Kr–C": 12.2, "Molière": 20.6}, "of_the_methods_but_Hartree–Fock": {"spread_in_%_of_r²SCAN's_distance": 0.8, "against_ZBL": "all stop the atoms closer together"}}, {"energy_eV": 30, "distance_Å": {"r²SCAN": 0.778, "LDA": 0.776, "PBE0": 0.778, "ωB97M-V": 0.778, "Hartree–Fock": 0.781, "MP2": 0.778, "CCSD(T)": 0.778, "ZBL": 0.892, "Kr–C": 0.836, "Molière": 0.91}, "formulas'_errors_in_%_of_r²SCAN's_distance": {"ZBL": 14.7, "Kr–C": 7.5, "Molière": 17.0}, "of_the_methods_but_Hartree–Fock": {"spread_in_%_of_r²SCAN's_distance": 0.3, "against_ZBL": "all stop the atoms closer together"}}, {"energy_eV": 100, "distance_Å": {"r²SCAN": 0.556, "LDA": 0.556, "PBE0": 0.556, "ωB97M-V": 0.556, "Hartree–Fock": 0.557, "MP2": 0.556, "CCSD(T)": 0.556, "ZBL": 0.618, "Kr–C": 0.583, "Molière": 0.629}, "formulas'_errors_in_%_of_r²SCAN's_distance": {"ZBL": 11.1, "Kr–C": 4.9, "Molière": 13.1}, "of_the_methods_but_Hartree–Fock": {"spread_in_%_of_r²SCAN's_distance": 0.1, "against_ZBL": "all stop the atoms closer together"}}, {"energy_eV": 300, "distance_Å": {"r²SCAN": 0.3813, "LDA": 0.3811, "PBE0": 0.3813, "ωB97M-V": 0.3813, "Hartree–Fock": 0.3815, "MP2": 0.3811, "CCSD(T)": 0.3811, "ZBL": 0.4188, "Kr–C": 0.3972, "Molière": 0.4124}, "formulas'_errors_in_%_of_r²SCAN's_distance": {"ZBL": 9.9, "Kr–C": 4.2, "Molière": 8.2}, "of_the_methods_but_Hartree–Fock": {"spread_in_%_of_r²SCAN's_distance": 0.1, "against_ZBL": "all stop the atoms closer together"}}, {"energy_eV": 1000, "distance_Å": {"r²SCAN": 0.2278, "LDA": 0.2278, "PBE0": 0.2278, "ωB97M-V": 0.2277, "Hartree–Fock": 0.2277, "MP2": 0.2277, "CCSD(T)": 0.2277, "ZBL": 0.2528, "Kr–C": 0.2394, "Molière": 0.2375}, "formulas'_errors_in_%_of_r²SCAN's_distance": {"ZBL": 11.0, "Kr–C": 5.1, "Molière": 4.3}, "of_the_methods_but_Hartree–Fock": {"spread_in_%_of_r²SCAN's_distance": 0.1, "against_ZBL": "all stop the atoms closer together"}}, {"energy_eV": 3000, "distance_Å": {"r²SCAN": 0.1328, "LDA": 0.1327, "PBE0": 0.1327, "ωB97M-V": 0.1327, "Hartree–Fock": 0.1327, "MP2": 0.1327, "CCSD(T)": 0.1327, "ZBL": 0.1442, "Kr–C": 0.1369, "Molière": 0.1338}, "formulas'_errors_in_%_of_r²SCAN's_distance": {"ZBL": 8.6, "Kr–C": 3.1, "Molière": 0.8}, "of_the_methods_but_Hartree–Fock": {"spread_in_%_of_r²SCAN's_distance": 0.0, "against_ZBL": "all stop the atoms closer together"}}]}, "momentum_transfer_cross_section": {"about": "The classical scattering integral of 1 − cos θ over the impact area, at that energy in the centre-of-mass frame, by our own quadrature. A calculated curve counts only where it's positive, so the pair's attraction is left out. The nuclear stopping is the energy that the moving atom loses to one at rest, integrated over the impact area, and so is that area times half its loss in a head-on collision. It's for the elements' mean masses, and leaves out electronic stopping.", "values": [{"energy_eV": 100, "area_Å²": {"r²SCAN": 1.23, "LDA": 1.23, "PBE0": 1.23, "ωB97M-V": 1.23, "Hartree–Fock": 1.23, "MP2": 1.22, "CCSD(T)": 1.23, "ZBL": 1.54, "Kr–C": 1.36, "Molière": 1.61}, "formulas'_errors_in_%_of_r²SCAN's_area": {"ZBL": 25.0, "Kr–C": 10.8, "Molière": 30.9}, "nuclear_stopping": {"H on Hg": {"energy_in_the_laboratory_eV": 101, "eV_Å²": {"r²SCAN": 1.23, "ZBL": 1.54}}, "Hg on H": {"energy_in_the_laboratory_eV": 20000, "eV_Å²": {"r²SCAN": 244.0, "ZBL": 305.0}}}}, {"energy_eV": 300, "area_Å²": {"r²SCAN": 0.613, "LDA": 0.613, "PBE0": 0.613, "ωB97M-V": 0.613, "Hartree–Fock": 0.613, "MP2": 0.612, "CCSD(T)": 0.612, "ZBL": 0.741, "Kr–C": 0.664, "Molière": 0.747}, "formulas'_errors_in_%_of_r²SCAN's_area": {"ZBL": 20.8, "Kr–C": 8.2, "Molière": 21.8}, "nuclear_stopping": {"H on Hg": {"energy_in_the_laboratory_eV": 302, "eV_Å²": {"r²SCAN": 1.84, "ZBL": 2.22}}, "Hg on H": {"energy_in_the_laboratory_eV": 60000, "eV_Å²": {"r²SCAN": 366.0, "ZBL": 442.0}}}}, {"energy_eV": 1000, "area_Å²": {"r²SCAN": 0.239, "LDA": 0.239, "PBE0": 0.239, "ωB97M-V": 0.239, "Hartree–Fock": 0.239, "MP2": 0.239, "CCSD(T)": 0.239, "ZBL": 0.292, "Kr–C": 0.262, "Molière": 0.269}, "formulas'_errors_in_%_of_r²SCAN's_area": {"ZBL": 21.9, "Kr–C": 9.6, "Molière": 12.6}, "nuclear_stopping": {"H on Hg": {"energy_in_the_laboratory_eV": 1005, "eV_Å²": {"r²SCAN": 2.39, "ZBL": 2.92}}, "Hg on H": {"energy_in_the_laboratory_eV": 200000, "eV_Å²": {"r²SCAN": 476.0, "ZBL": 580.0}}}}, {"energy_eV": 3000, "area_Å²": {"r²SCAN": 0.0878, "LDA": 0.0878, "PBE0": 0.0878, "ωB97M-V": 0.0878, "Hartree–Fock": 0.0877, "MP2": 0.0877, "CCSD(T)": 0.0877, "ZBL": 0.106, "Kr–C": 0.0952, "Molière": 0.0925}, "formulas'_errors_in_%_of_r²SCAN's_area": {"ZBL": 20.7, "Kr–C": 8.4, "Molière": 5.4}, "nuclear_stopping": {"H on Hg": {"energy_in_the_laboratory_eV": 3015, "eV_Å²": {"r²SCAN": 2.63, "ZBL": 3.18}}, "Hg on H": {"energy_in_the_laboratory_eV": 600000, "eV_Å²": {"r²SCAN": 524.0, "ZBL": 633.0}}}}]}, "electronic_states": {"about": "In r²SCAN. The screening is the energy as a share of the bare nuclei's repulsion. The spin is the excess of electrons with one spin over those with the other, or 2S. Where S² is well over S(S + 1), the determinant mixes several spin states, and its spin needn't be the true ground state's. Other methods' spins are given where their lowest configuration's differs. A dipole is positive if the second atom's end is. The next configuration's energy is over the lowest's, and is given only where one that was run lies within 1 eV. It has to differ in its numbers of σ, π, δ or φ electrons, or of doubly filled orbitals.", "values": [{"distance_Å": 0.07, "screening": 0.523, "electrons": "29 σ, 32 π, 16 δ, 4 φ", "spin": 1, "S²": 0.75, "highest_filled_level_eV": -2.94, "dipole_D": -0.18, "next_configuration_eV": 0.11, "starts_tried": 5}, {"distance_Å": 0.1, "screening": 0.425, "electrons": "29 σ, 32 π, 16 δ, 4 φ", "spin": 1, "S²": 0.75, "highest_filled_level_eV": -2.95, "dipole_D": -0.17, "next_configuration_eV": 0.12, "starts_tried": 6}, {"distance_Å": 0.125, "screening": 0.363, "electrons": "29 σ, 32 π, 16 δ, 4 φ", "spin": 1, "S²": 0.75, "highest_filled_level_eV": -2.96, "dipole_D": -0.17, "next_configuration_eV": 0.14, "starts_tried": 6}, {"distance_Å": 0.15, "screening": 0.31, "electrons": "29 σ, 32 π, 16 δ, 4 φ", "spin": 1, "S²": 0.75, "highest_filled_level_eV": -2.97, "dipole_D": -0.18, "next_configuration_eV": 0.18, "starts_tried": 6}, {"distance_Å": 0.2, "screening": 0.23, "electrons": "29 σ, 32 π, 16 δ, 4 φ", "spin": 1, "S²": 0.75, "highest_filled_level_eV": -2.98, "dipole_D": -0.21, "next_configuration_eV": 0.21, "starts_tried": 6}, {"distance_Å": 0.25, "screening": 0.177, "electrons": "29 σ, 32 π, 16 δ, 4 φ", "spin": 1, "S²": 0.75, "highest_filled_level_eV": -3.0, "dipole_D": -0.26, "next_configuration_eV": 0.24, "starts_tried": 6}, {"distance_Å": 0.3, "screening": 0.14, "electrons": "29 σ, 32 π, 16 δ, 4 φ", "spin": 1, "S²": 0.75, "highest_filled_level_eV": -3.03, "dipole_D": -0.3, "next_configuration_eV": 0.31, "starts_tried": 6}, {"distance_Å": 0.35, "screening": 0.113, "electrons": "29 σ, 32 π, 16 δ, 4 φ", "spin": 1, "S²": 0.75, "highest_filled_level_eV": -3.06, "dipole_D": -0.33, "next_configuration_eV": 0.39, "starts_tried": 6}, {"distance_Å": 0.4, "screening": 0.0918, "electrons": "29 σ, 32 π, 16 δ, 4 φ", "spin": 1, "S²": 0.75, "highest_filled_level_eV": -3.1, "dipole_D": -0.32, "next_configuration_eV": 0.46, "starts_tried": 6}, {"distance_Å": 0.45, "screening": 0.0746, "electrons": "29 σ, 32 π, 16 δ, 4 φ", "spin": 1, "S²": 0.75, "highest_filled_level_eV": -3.12, "dipole_D": -0.3, "next_configuration_eV": 0.49, "starts_tried": 6}, {"distance_Å": 0.5, "screening": 0.0607, "electrons": "29 σ, 32 π, 16 δ, 4 φ", "spin": 1, "S²": 0.75, "highest_filled_level_eV": -3.14, "dipole_D": -0.29, "next_configuration_eV": 0.52, "starts_tried": 6}, {"distance_Å": 0.6, "screening": 0.0406, "electrons": "29 σ, 32 π, 16 δ, 4 φ", "spin": 1, "S²": 0.75, "highest_filled_level_eV": -3.18, "dipole_D": -0.36, "next_configuration_eV": 0.58, "starts_tried": 6}, {"distance_Å": 0.7, "screening": 0.0274, "electrons": "29 σ, 32 π, 16 δ, 4 φ", "spin": 1, "S²": 0.75, "highest_filled_level_eV": -3.24, "dipole_D": -0.52, "next_configuration_eV": 0.71, "starts_tried": 6}, {"distance_Å": 0.8, "screening": 0.0185, "electrons": "29 σ, 32 π, 16 δ, 4 φ", "spin": 1, "S²": 0.75, "highest_filled_level_eV": -3.36, "dipole_D": -0.69, "next_configuration_eV": 0.93, "starts_tried": 6}, {"distance_Å": 0.9, "screening": 0.0124, "electrons": "29 σ, 32 π, 16 δ, 4 φ", "spin": 1, "S²": 0.75, "highest_filled_level_eV": -3.51, "dipole_D": -0.82, "starts_tried": 6}, {"distance_Å": 1.0, "screening": 0.00806, "electrons": "29 σ, 32 π, 16 δ, 4 φ", "spin": 1, "S²": 0.75, "highest_filled_level_eV": -3.7, "dipole_D": -0.85, "starts_tried": 6}, {"distance_Å": 1.1, "screening": 0.00496, "electrons": "29 σ, 32 π, 16 δ, 4 φ", "spin": 1, "S²": 0.75, "highest_filled_level_eV": -3.91, "dipole_D": -0.8, "starts_tried": 6}, {"distance_Å": 1.2, "screening": 0.00278, "electrons": "29 σ, 32 π, 16 δ, 4 φ", "spin": 1, "S²": 0.75, "highest_filled_level_eV": -4.13, "dipole_D": -0.69, "starts_tried": 6}, {"distance_Å": 1.3, "screening": 0.00127, "electrons": "29 σ, 32 π, 16 δ, 4 φ", "spin": 1, "S²": 0.76, "highest_filled_level_eV": -4.34, "dipole_D": -0.54, "starts_tried": 6}, {"distance_Å": 1.4, "screening": 0.000256, "electrons": "29 σ, 32 π, 16 δ, 4 φ", "spin": 1, "S²": 0.76, "highest_filled_level_eV": -4.55, "dipole_D": -0.36, "starts_tried": 6}, {"distance_Å": 1.5, "screening": -0.000394, "electrons": "29 σ, 32 π, 16 δ, 4 φ", "spin": 1, "S²": 0.76, "highest_filled_level_eV": -4.75, "dipole_D": -0.18, "starts_tried": 6}, {"distance_Å": 1.6, "screening": -0.000778, "electrons": "29 σ, 32 π, 16 δ, 4 φ", "spin": 1, "S²": 0.76, "highest_filled_level_eV": -4.94, "dipole_D": 0.0, "starts_tried": 6}]}, "convergence_with_the_basis": [{"distance_Å": 0.125, "r²SCAN_eV": {"double_zeta": 3346.3, "triple_zeta": 3344.5, "quadruple_zeta": 3344.0}, "triple_over_quadruple_in_%": 0.0}, {"distance_Å": 0.4, "r²SCAN_eV": {"double_zeta": 265.2, "triple_zeta": 264.4, "quadruple_zeta": 264.1}, "triple_over_quadruple_in_%": 0.1}, {"distance_Å": 0.8, "r²SCAN_eV": {"double_zeta": 27.08, "triple_zeta": 26.7, "quadruple_zeta": 26.55}, "triple_over_quadruple_in_%": 0.6}, {"distance_Å": 1.2, "r²SCAN_eV": {"double_zeta": 2.763, "triple_zeta": 2.671, "quadruple_zeta": 2.647}, "triple_over_quadruple_in_%": 0.9}], "against_VASP": {"about": "How close VASP's PAW files can come. These are other runs than those above: r²SCAN without spin and with Fermi smearing of 0.3 eV, for the pair and its atoms, so that both codes treat spin and occupations alike. The values are free energies. VASP had its PBE-made files, a cubic box of 11 Å and the stated cutoff. Its error is against PySCF with all electrons, and includes those of its frozen cores, its overlapping spheres, its cutoff and its box, and that of PySCF's basis. The box's reached 3.5% in tests with Cs, at 3 eV. VASP's error is given as a percentage only where the all-electron repulsion is over 3 eV. A null is a run that didn't converge or finish, as VASP's may not where its spheres overlap far.", "values": [{"distance_Å": 0.45, "all_electrons_eV": 190.0, "VASP_eV": {"H and Hg at 400 eV": 156.0, "H_h_GW and Hg_sv_GW at 900 eV": 197.7}, "error_in_%": {"H and Hg at 400 eV": -17.9, "H_h_GW and Hg_sv_GW at 900 eV": 4.1}}, {"distance_Å": 0.5, "all_electrons_eV": 138.9, "VASP_eV": {"H and Hg at 400 eV": 122.8, "H_h_GW and Hg_sv_GW at 900 eV": 148.9}, "error_in_%": {"H and Hg at 400 eV": -11.6, "H_h_GW and Hg_sv_GW at 900 eV": 7.2}}, {"distance_Å": 0.6, "all_electrons_eV": 76.97, "VASP_eV": {"H and Hg at 400 eV": 76.39, "H_h_GW and Hg_sv_GW at 900 eV": 84.85}, "error_in_%": {"H and Hg at 400 eV": -0.8, "H_h_GW and Hg_sv_GW at 900 eV": 10.2}}, {"distance_Å": 0.7, "all_electrons_eV": 44.21, "VASP_eV": {"H and Hg at 400 eV": 47.16, "H_h_GW and Hg_sv_GW at 900 eV": 48.47}, "error_in_%": {"H and Hg at 400 eV": 6.7, "H_h_GW and Hg_sv_GW at 900 eV": 9.6}}, {"distance_Å": 0.8, "all_electrons_eV": 25.85, "VASP_eV": {"H and Hg at 400 eV": 28.54, "H_h_GW and Hg_sv_GW at 900 eV": 27.71}, "error_in_%": {"H and Hg at 400 eV": 10.4, "H_h_GW and Hg_sv_GW at 900 eV": 7.2}}, {"distance_Å": 0.9, "all_electrons_eV": 15.06, "VASP_eV": {"H and Hg at 400 eV": 16.75, "H_h_GW and Hg_sv_GW at 900 eV": 15.74}, "error_in_%": {"H and Hg at 400 eV": 11.2, "H_h_GW and Hg_sv_GW at 900 eV": 4.5}}, {"distance_Å": 1.0, "all_electrons_eV": 8.496, "VASP_eV": {"H and Hg at 400 eV": 9.391, "H_h_GW and Hg_sv_GW at 900 eV": 8.712}, "error_in_%": {"H and Hg at 400 eV": 10.5, "H_h_GW and Hg_sv_GW at 900 eV": 2.5}}, {"distance_Å": 1.1, "all_electrons_eV": 4.433, "VASP_eV": {"H and Hg at 400 eV": 4.882, "H_h_GW and Hg_sv_GW at 900 eV": 4.504}, "error_in_%": {"H and Hg at 400 eV": 10.1, "H_h_GW and Hg_sv_GW at 900 eV": 1.6}}, {"distance_Å": 1.2, "all_electrons_eV": 1.916, "VASP_eV": {"H and Hg at 400 eV": 2.159, "H_h_GW and Hg_sv_GW at 900 eV": 1.957}}, {"distance_Å": 1.3, "all_electrons_eV": 0.378, "VASP_eV": {"H and Hg at 400 eV": 0.532, "H_h_GW and Hg_sv_GW at 900 eV": 0.415}}, {"distance_Å": 1.4, "all_electrons_eV": -0.535, "VASP_eV": {"H and Hg at 400 eV": -0.423, "H_h_GW and Hg_sv_GW at 900 eV": -0.498}}, {"distance_Å": 1.5, "all_electrons_eV": -1.046, "VASP_eV": {"H and Hg at 400 eV": -0.961, "H_h_GW and Hg_sv_GW at 900 eV": -1.01}}, {"distance_Å": 1.6, "all_electrons_eV": -1.3, "VASP_eV": {"H and Hg at 400 eV": -1.234, "H_h_GW and Hg_sv_GW at 900 eV": -1.266}}]}, "run_times": ["a free atom's levels in PySCF, in r²SCAN and then Hartree–Fock, to choose its frozen core, 2 runs (1 atoms): 2 to 8 s each on 16 vCPUs (AMD EPYC).", "all-electron runs of a free atom in PySCF: a search of its configurations in r²SCAN, and then LDA, PBE0, ωB97M-V, Hartree–Fock, MP2 and CCSD(T), 2 runs (1 atoms): 9 to 58 s each on 16 vCPUs (AMD EPYC).", "all-electron runs of the pair at each distance in PySCF: a search of its configurations in r²SCAN, and then LDA, PBE0, ωB97M-V, Hartree–Fock, MP2 and CCSD(T) (2 atoms): 1,162 s on 32 vCPUs (AMD EPYC).", "a search of the pair's configurations, in all-electron Hartree–Fock in PySCF (2 atoms): 249 s on 16 vCPUs (Intel Xeon).", "a wider search of the pair's configurations, in all-electron r²SCAN in PySCF (2 atoms): 84 s on 32 vCPUs (Intel Xeon).", "all-electron r²SCAN single points without spin in PySCF, of the pair and its atoms (2 atoms): 64 s on 16 vCPUs (AMD EPYC)."]}